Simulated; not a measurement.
{"formula": "Ca2Rh3PdGa4", "space_group": "P-4m2", "property": "electric field gradients and quadrupole couplings", "method": {"name": "r²SCAN", "program": "our DFT code", "known_error": "In our tests on 74 crystals, 83 quadrupole couplings of various elements lay typically 10% from the measured ones, and within 25% four times in five, though small ones can be far off."}, "notes": ["The gradients are for atoms at rest. Vzz is the tensor's principal value of largest size. A coupling is the size of eQVzz/h, for the isotope's tabulated quadrupole moment Q (Stone, IAEA, INDC(NDS)-0833, 2021). A site's number counts its element's sites in the structure's order.", "The gradient at Pd is what is left of large parts that cancel. In our repeats of gradients over 0.3 × 10²¹ V/m² that passed our other checks, our DFT code's and VASP's sizes differed by over a quarter at 3 of 36 sites of Pd and 12 of 55 of Pt."], "caution": "Some of these results are doubtful; see the notes after them.", "structure": {"cell": {"a": 4.23, "c": 10.132}, "sites": [["Ca", "2g", 0, 0.5, 0.2476], ["Rh", "1a", 0, 0, 0], ["Rh", "2g", 0, 0.5, 0.6285], ["Pd", "1b", 0.5, 0.5, 0], ["Ga", "1c", 0.5, 0.5, 0.5], ["Ga", "1d", 0, 0, 0.5], ["Ga", "2g", 0, 0.5, 0.8705]], "relaxed_in": "r²SCAN", "starting_structure": "a calculated one from the Alexandria database"}, "values": {"sites": {"Ca": {"Vzz_1e21_V_per_m2": 0.6, "asymmetry": 0.63, "isotope": "43Ca", "quadrupole_coupling_size_MHz": 0.592, "highest_NQR_line_MHz": 0.122}, "Rh1": {"Vzz_1e21_V_per_m2": 4.91, "asymmetry": 0.0}, "Rh2": {"Vzz_1e21_V_per_m2": -2.6, "asymmetry": 0.17}, "Pd": {"Vzz_1e21_V_per_m2": 9.69, "asymmetry": 0.0, "isotope": "105Pd", "quadrupole_coupling_size_MHz": 155, "highest_NQR_line_MHz": 46.4}, "Ga1": {"Vzz_1e21_V_per_m2": -0.42, "asymmetry": 0.0, "Vzz_axis": "along c", "isotope": "69Ga", "quadrupole_coupling_size_MHz": 1.75, "highest_NQR_line_MHz": 0.876}, "Ga2": {"Vzz_1e21_V_per_m2": -0.33, "asymmetry": 0.0, "Vzz_axis": "along c", "isotope": "69Ga", "quadrupole_coupling_size_MHz": 1.38, "highest_NQR_line_MHz": 0.69}, "Ga3": {"Vzz_1e21_V_per_m2": -5.32, "asymmetry": 0.7, "Vzz_axis": "along c (towards a neighbouring Rh)", "isotope": "69Ga", "quadrupole_coupling_size_MHz": 22.0, "highest_NQR_line_MHz": 11.9}}}, "ground_state": {"method": "r²SCAN", "program": "our DFT code", "energy_above_hull_meV_per_atom": 7, "magnetic_order": "none"}, "notes_on_the_results": {"notes": ["At Ga1, a coarser mesh of k-points changes the gradient by 5%.", "At Ga2, a coarser mesh of k-points changes the gradient by 9%.", "By Löwdin's projections, Ga1's p orbital along the axis of Vzz holds 0.77 electrons, and the two across it 0.68 each on average; Ga2's p orbital along the axis of Vzz holds 0.75 electrons, and the two across it 0.68 each on average; Ga3's p orbital along the axis of Vzz holds 0.82 electrons, and the two across it 0.74 each on average. These counts move charge from anions to cations, so they compare only between sites with like neighbours, and to about 0.03 electron. In our tests an imbalance of under 0.2 electron followed the gradient poorly.", "At Ca, Rh1, Rh2 and Pd, a coarser mesh of k-points may change the gradient by up to a quarter, or by 0.04 × 10²¹ V/m² where it is small."]}, "run_times": {"this_property": ["Our DFT code, r²SCAN single point with electric field gradients (10 atoms, 2,250 k-points): 28 s on 16 vCPUs (AMD EPYC).", "Our DFT code, r²SCAN single point with electric field gradients (10 atoms, 1,024 k-points): 52 s on 4 vCPUs (AMD EPYC).", "Our DFT code, r²SCAN single point (10 atoms, 486 k-points): 39 s on 4 vCPUs (AMD EPYC).", "Together these used 14 vCPU-minutes."]}}